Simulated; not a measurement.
{"formula": "AlP", "space_group": "P6_3mc", "property": "Raman spectrum", "method": {"name": "harmonic modes at Γ, from force constants, Born charges and Raman tensors by perturbation theory in r²SCAN, with Placzek's formula for a powder's areas at 532 nm and 300 K, off resonance", "program": "The DFT code, with our own scripts for the modes, their symmetries and their areas", "known_error": "In our tests on 40 insulators, half of 110 measured Raman lines were met within 1.4%, and nine in ten within 7%; the line of largest area was the one that is measured strongest in 8 of 10 crystals (whose spectra we took from memory), and no efficiency was set against a measured one."}, "notes": ["Strongest means of largest area. Widths aren't calculated, and a narrow line may stand taller.", "Only a few kinds of bond are examined in naming a mode's motion, so it may also stretch others.", "The remaining notes are on the crystal's structure and ground state.", "The gap in r²SCAN is typically 20 to 30% too narrow, by our tests."], "caution": "Some of these results are doubtful; see the notes after them.", "structure": {"cell": {"a": 3.868, "c": 6.35}, "sites": [["Al", "2b", "1/3", "2/3", 0], ["P", "2b", "1/3", "2/3", 0.3748]], "relaxed_in": "r²SCAN", "starting_structure": "a calculated one from the Alexandria database"}, "values": {"lines_allowed_by_symmetry": 4, "strongest_line_cm-1": 433, "strongest_line_percent_of_area": 53, "strongest_line_efficiency_1e-9_per_cm_per_sr": 120, "total_efficiency_1e-9_per_cm_per_sr": 220, "lines": [{"frequency_cm-1": 112, "symmetry": "E2", "area_percent_of_strongest": 4, "kinetic_energy_and_motion": "P 53%, Al 47%"}, {"frequency_cm-1": 421, "symmetry": "E2", "area_percent_of_strongest": 42, "kinetic_energy_and_motion": "Al 53%, P 47%; stretches Al–P"}, {"frequency_cm-1": 433, "symmetry": "A1", "area_percent_of_strongest": 100, "kinetic_energy_and_motion": "Al 53%, P 47%; stretches Al–P"}, {"frequency_cm-1": 438, "symmetry": "E1", "area_percent_of_strongest": 42, "kinetic_energy_and_motion": "Al 53%, P 47%; stretches Al–P"}], "optical_modes_by_where_symmetry_allows_them": {"Raman": "2E2", "Raman and infrared": "A1 + E1", "neither Raman nor infrared": "2B1"}, "mean_electronic_permittivity": 7.38}, "measured": ["Measured on AlP (zinc-blende, F-43m): electronic permittivity 7.5.", "Measured on AlP (F-43m): electronic permittivity 7.5 (300 K).", "Measured on AlP (F-43m): electronic permittivity 7.54."], "ground_state": {"method": "r²SCAN", "program": "dft", "energy_above_hull_meV_per_atom": 5, "magnetic_order": "none"}, "notes_on_the_results": {"notes": ["In the vibration at 433 cm⁻¹, with the largest move of an atom taken as 0.1 Å, the first-order changes of length include −0.06 to +0.19 Å for Al–P (2.37 to 2.38 Å long).", "With a least direct gap of only 2.90 eV in r²SCAN, the Raman strengths are rough, and in our test a gap of 1.2 eV gave ZnO the wrong strongest line. They grow fast as a gap narrows, so any error in the gap shows in them, and a laser of 2.33 eV that is near the real gap, or above it, gives other strengths, by resonance.", "Polar modes are given at their transverse frequencies, with only the Raman area that is scattered within about 15 cm⁻¹ of those. Their longitudinal and oblique waves scatter at other frequencies, up to 498 cm⁻¹, and are left out of the lines, the total and the shares.", "A separate calculation of its harmonic spectrum, by frozen waves, found no imaginary mode at its own wavevectors.", "The remaining notes are on the crystal's structure and ground state.", "The crystal lies 5 meV per atom above another structure of this formula, a measured one (COD 9008831) in space group F-43m."]}, "run_times": {"this_property": ["r²SCAN DFPT Γ-point phonons, permittivity and Born charges with their ground state (4 atoms, 245 k-points, 486-point k-mesh for the density and further k-points of its own for the field's response): 30 s on 4 vCPUs (AMD EPYC).", "r²SCAN DFPT Raman tensors and χ⁽²⁾ with their ground state (4 atoms, 144 k-points, 1,568-point k-mesh for the density and further k-points of its own for the field's response): 29 s on 16 vCPUs (AMD EPYC).", "Together these used 9.7 vCPU-minutes."]}}